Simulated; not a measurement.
{"formula": "MnPdIrO6", "space_group": "P-31c", "property": "magnetic moments under pressure", "method": {"name": "r²SCAN+U (U = 1.7 eV on Mn), from cells of slightly less and more volume with the shape and atoms relaxed, at 0 K", "program": "dft", "known_error": "In our tests of r²SCAN on three strongly magnetic metals, the net moment's fall with pressure was within 12% of the measured one in two of them, but three times too small in YFe₂, and in 29 crystals whose d ln m/d ln V was 1 or more, another meta-GGA found no magnetic order in half, and typically differed by a factor of two in the rest."}, "notes": ["The values leave out spin–orbit coupling.", "The remaining notes are on the crystal's structure and ground state.", "The magnetic orders were compared without spin–orbit coupling, which is strong on Ir, and can change which is lowest.", "r²SCAN+U can choose the wrong magnetic order, or give one to a crystal that really has none."], "caution": "The crystal's structure or ground state is in some doubt; see the notes after the results.", "structure": {"cell": {"a": 5.074, "c": 8.756}, "sites": [["Mn", "2b", 0, 0, 0], ["Pd", "2c", "1/3", "2/3", 0.25], ["Ir", "2d", "2/3", "1/3", 0.25], ["O", "12i", 0.0084, 0.3523, 0.6283]], "relaxed_in": "r²SCAN+U (U = 1.7 eV on Mn)", "starting_structure": "a calculated one from the Alexandria database"}, "values": {"log_moment_slope_with_log_volume": 1.22, "hydrostatic_bulk_modulus_GPa": 101}, "ground_state": {"method": "r²SCAN+U", "program": "dft", "energy_above_hull_meV_per_atom": 121, "magnetic_order": "ferrimagnetic", "kind_of_order_is_decided_in_this_method": false}, "notes_on_the_results": {"notes": ["With 2% less and more volume (steps of 0.02 in ln V), and the shape and atoms relaxed, in the same magnetic order, the pressure changes by +2.11 and −1.92 GPa, which is a bulk modulus of 101 GPa. Each 1% of volume changes a by 0.17% and c by 0.66%.", "The integral of the spin density's size, which is 0.76 μB per atom, changes by −2.60% when squeezed and by +2.28% when stretched, so d ln m/d ln V is 1.22. The net moment doesn't change.", "The remaining notes are on the crystal's structure and ground state.", "The crystal comes out as a metal with its U, which suits insulators: a U favours moments, and an order of charges or orbitals that would open a gap can be missed."]}, "run_times": {"this_property": ["r²SCAN+U relaxation in a fixed cell, 5 runs (18 atoms, 600 k-points, spin-polarised): from 34 s (2 steps) to 59 s (4 steps) on 16 vCPUs (Intel Xeon), summing to 3.8 min."]}}